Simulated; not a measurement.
{"material": "amorphous In₆Ge₅Se₈₉", "nominal_atomic_percent": {"Ge": 5.0, "In": 6.0, "Se": 89.0}, "how_its_cells_were_made": "A learned potential (a NEP) cooled 6 melts of about 100 atoms (starting temperature 1200 K) at 0.7 K/ps, under 0.3 GPa, and another, PET-MAD, annealed them. VASP, in r²SCAN+rVV10 without spin, then relaxed each glass's atoms and volume at 0 K. The melts were cooled under a load, which was chosen to bring six trial glasses near their measured densities. So fast a quench leaves more disorder than a real glass has, and the composition may really crystallise or unmix.", "cell": "Number 3 of 6. One cell's values scatter about the glass's.", "atoms_in_the_cell": {"Ge": 5, "In": 6, "Se": 89}, "structure": {"method": "A learned potential's quench, last relaxed in r²SCAN+rVV10 by our DFT code.", "cubic_cell_side_angstrom": 14.379, "positions_angstrom": {"Ge": [[9.09, 2.41, 10.39], [4.73, 0.05, 12.95], [10.33, 9.35, 12.41], [13.37, 10.18, 9.91], [11.59, 11.2, 0.82]], "In": [[3.48, 8.89, 6.62], [4.72, 8.09, 10.12], [4.79, 12.03, 5.13], [6.73, 10.47, 7.67], [1.91, 10.59, 3.74], [0.18, 7.13, 5.51]], "Se": [[8.82, 12.35, 2.3], [8.73, 9.8, 5.95], [5.19, 13.51, 3.04], [9.73, 13.65, 8.67], [4.08, 11.35, 7.54], [12.0, 7.81, 6.4], [13.88, 0.24, 5.71], [6.05, 1.95, 1.25], [10.41, 1.55, 8.61], [5.76, 7.95, 7.69], [6.25, 1.8, 4.26], [7.08, 8.69, 2.58], [8.31, 7.48, 5.73], [0.05, 6.15, 3.07], [4.13, 14.28, 10.66], [7.21, 12.75, 6.14], [2.73, 6.26, 5.92], [13.22, 7.92, 10.67], [1.23, 6.36, 13.59], [2.22, 7.64, 9.22], [13.56, 12.57, 0.55], [10.85, 7.85, 10.62], [8.16, 8.8, 13.2], [9.22, 7.96, 2.17], [7.89, 2.88, 5.43], [9.22, 1.19, 12.41], [6.82, 2.89, 9.88], [2.54, 14.07, 7.78], [10.6, 5.61, 14.01], [0.86, 9.84, 1.49], [8.65, 4.08, 2.39], [9.92, 6.8, 4.19], [5.81, 7.29, 1.03], [2.59, 3.55, 3.63], [0.58, 2.9, 0.43], [3.05, 13.44, 14.35], [0.37, 4.15, 11.02], [10.84, 10.99, 3.09], [2.69, 5.55, 8.18], [11.79, 10.23, 8.12], [5.46, 2.28, 13.32], [10.28, 4.48, 10.57], [1.64, 11.68, 11.63], [8.47, 4.79, 0.15], [2.67, 3.93, 11.23], [1.85, 13.97, 11.21], [10.41, 11.59, 11.51], [14.06, 4.4, 6.4], [2.14, 1.98, 1.93], [2.95, 4.8, 13.49], [12.5, 0.17, 14.05], [3.9, 6.57, 2.07], [4.34, 9.61, 4.09], [8.02, 0.63, 1.15], [7.76, 13.88, 11.45], [4.32, 0.62, 6.45], [13.87, 1.99, 11.16], [1.26, 10.74, 9.47], [2.93, 9.44, 0.35], [7.89, 6.82, 11.81], [12.02, 1.6, 5.33], [12.97, 3.55, 4.41], [6.31, 0.05, 7.57], [10.49, 12.97, 6.57], [6.51, 4.5, 6.51], [13.87, 1.49, 8.8], [6.6, 13.01, 13.34], [9.52, 12.09, 0.03], [10.9, 6.05, 7.39], [12.66, 12.17, 7.02], [5.6, 6.39, 11.9], [12.57, 7.29, 2.24], [4.59, 12.15, 1.21], [12.0, 9.13, 14.09], [12.88, 1.97, 1.1], [12.89, 9.32, 3.38], [0.91, 9.65, 6.01], [5.06, 10.5, 10.97], [12.47, 4.33, 8.08], [2.08, 8.41, 12.81], [1.95, 13.21, 3.63], [12.78, 11.81, 11.55], [4.66, 4.46, 3.02], [1.68, 1.91, 8.18], [7.42, 4.81, 8.63], [7.25, 10.83, 10.17], [11.47, 3.99, 12.58], [13.98, 13.42, 3.62], [9.62, 1.99, 2.35]]}}, "density": {"method": "The volume that VASP's r²SCAN+rVV10 gave after the learned potential's quench.", "known_error": "It was about 4% under the measured density in 32 chalcogenide glasses and films.", "g_per_cm3": 4.51}, "thermal_conductivity": {"method": "Calculated by the harmonic theory of Allen and Feldman, in r²SCAN+rVV10 without spin, by our plane-wave PAW DFT code. That relaxed the cell's atoms again at its volume, to 0.003 eV/Å, and found its force constants by perturbation theory, at 300 eV and Γ. They were interpolated to 4×4×4 wavevectors. The long-ranged forces of the Born charges are left out in this cell, where the filled and empty levels at that k-point, which may be a defect's, lie within 0.5 eV, and the levels there are smeared by 0.05 eV. A mode's diffusivity sums its couplings to the others by the heat flux, and we gave that sum's delta function a Gaussian's standard deviation of 0.35 meV, which is four spacings of the lower half of the modes. The modes have Bose–Einstein statistics, and the structure is frozen at every temperature. Anharmonicity, the long free paths of sound waves, any electrons' heat and a film's interfaces are left out.", "known_error": "It usually reads low, and it failed its check on changes. For about 35 chalcogenide glasses and films at room temperature, it gave a median of about 0.75 of the measured value, and 0.6 to 1.15 for eight in ten. Most bulk selenides read about 0.7, as did Ge₂Sb₂Te₅, the best-measured film, while one laboratory's films and two Te-rich glasses mostly read high. It followed the changes among bulk Ge–Ga–Se glasses, but among like tellurides it did worse than assuming none. Other temperatures are unchecked, and many such glasses soften or crystallise below 600 K.", "at_300_k_w_per_m_k": 0.142, "along_x_y_and_z_at_300_k_w_per_m_k": [0.147, 0.139, 0.14], "by_temperature_w_per_m_k": {"100 K": 0.131, "150 K": 0.137, "200 K": 0.14, "250 K": 0.141, "300 K": 0.142, "400 K": 0.143, "500 K": 0.143, "600 K": 0.143}}, "run_times": ["r²SCAN+rVV10 relaxation, perturbation theory and Allen–Feldman sums in our DFT code (100 atoms): 1,069 s on 16 vCPUs (AMD EPYC)."]}